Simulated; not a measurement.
{"formula": "Sr5Si3F", "space_group": "I4/mcm", "property": "relaxed structure and formation energy", "method": {"name": "r²SCAN", "program": "dft", "known_error": "On alloys and other crystals with few anions or none in our tests, it missed measured formation enthalpies by 0.05 eV per atom and volumes by 1.5% on average. Its competing phases and elements may have used any of our builds. Put on one zero, their energies agreed within 0.13 meV per atom in nine of ten, but about one magnetic run in fifty ended in another state."}, "notes": ["A learned potential took the relaxation's first steps, and DFT finished it. No distortion of lower symmetry was looked for, except any that an order of spins or orbitals brings, so the crystal may be unstable against one.", "The hull is built from a list of measured and predicted phases of these elements, in the same method. Most of those were relaxed by a learned potential and then loosely by DFT, which in a few left the potential's cell as it was.", "The states at the Fermi level are averaged over about 0.1 eV.", "A label such as Sr1 counts that element's sites, in the structure's order.", "The formation energy is relative to fcc Sr (ferromagnetic in r²SCAN, unlike the real metal; the moments lower that metal by about 8 meV per Sr atom), diamond Si and F₂ molecules.", "Our list of phases has no other structure of this formula, so none was compared."], "caution": "Some of these results are doubtful; see the notes after them.", "values": {"formation_energy_eV_per_atom": -1.114, "energy_above_hull_meV_per_atom": 7, "cohesive_energy_eV_per_atom": 3.76, "band_gap_eV": 0.0, "states_at_fermi_level_per_eV_per_atom": 0.43, "unenhanced_sommerfeld_coefficient_mJ_per_K2_per_mol_of_atoms": 1.02, "density_g_per_cm3": 3.51, "volume_Å3_per_atom": 28.48, "magnetic_order": "ferromagnetic", "kind_of_order_is_decided_in_this_method": false, "net_moment_μB_per_formula_unit": 0.97, "dimensions_of_bonding": 3, "is_polar": false, "nearest_neighbours_Å": {"Si–Si": 2.4, "Sr–F": 2.48, "Sr–Si": 3.27}, "neighbours": {"Sr1": "6 Si (4 at 3.31 and 2 at 3.92 Å) and 8 Sr at 3.82 Å", "Sr2": "1 F at 2.48 Å, 5 Si (2 at 3.27, 2 at 3.39 and 1 at 3.51 Å) and 4 Sr (1 at 3.65, 2 at 3.82 and 1 at 3.84 Å)", "Si1": "10 Sr (8 at 3.39 and 2 at 3.92 Å)", "Si2": "1 Si at 2.40 Å and 8 Sr (4 at 3.27, 2 at 3.31 and 2 at 3.51 Å)", "F": "4 Sr at 2.48 Å [FSr₄ tetrahedron, angles 102 to 114°]"}, "lowest_mixture_of_other_formulas": [{"formula": "Sr2Si", "space_group": "Pnma", "share_of_atoms": 0.5, "formation_energy_eV_per_atom": -0.463, "structure_is_from": "the Materials Project"}, {"formula": "SrSi", "space_group": "Cmcm", "share_of_atoms": 0.333, "formation_energy_eV_per_atom": -0.547, "structure_is_from": "the Materials Project"}, {"formula": "SrF2", "space_group": "Fm-3m", "share_of_atoms": 0.167, "formation_energy_eV_per_atom": -4.24, "structure_is_from": "the Materials Project"}], "energy_above_that_mixture_meV_per_atom": 7}, "structure": {"cell": {"a": 8.091, "c": 15.662}, "sites": [["Sr", "4c", 0, 0, 0], ["Sr", "16l", 0.1678, 0.6678, 0.1502], ["Si", "4a", 0, 0, 0.25], ["Si", "8h", 0.3949, 0.8949, 0], ["F", "4b", 0, 0.5, 0.25]], "relaxed_in": "r²SCAN", "before_relaxation": {"source": "a guess, made by putting other elements into another crystal's structure, and relaxing or resizing it with learned potentials", "space_group": "I4/mcm", "cell": {"a": 8.197, "c": 15.379}, "sites": [["Sr", "4c", 0, 0, 0], ["Sr", "16l", 0.1673, 0.6673, 0.1486], ["Si", "4a", 0, 0, 0.25], ["Si", "8h", 0.3964, 0.8964, 0], ["F", "4b", 0, 0.5, 0.25]]}}, "notes_on_the_results": {"notes": ["The relaxed crystal is itself among the listed phases, one built by analogy with a form of Sr₅Pb₃F.", "The magnetic order is undecided, since a rougher run with opposed spins, which are slight within the atomic spheres, ended near or below parallel spins and wasn't followed up. DFT often gives a metal weak moments that the real one lacks, so this one's may not be real."]}, "run_times": {"relaxation_and_ground_state": ["The learned potential PET-MAD, first guess at the structure, which DFT may not use (18 atoms): 10 s on 4 vCPUs (AMD EPYC).", "r²SCAN single point, 2 runs (18 atoms): 13 s (75 k-points, light settings) and 17 s (16 k-points, spin-polarised) on 4 vCPUs (AMD EPYC).", "r²SCAN single point, 11 runs: from 7 s to 24 s (both of those: 18 atoms, 75 k-points, spin-polarised, light settings) on 16 vCPUs (AMD EPYC), summing to 2.6 min.", "r²SCAN relaxation, 2 runs (18 atoms, 75 k-points, 5 steps): 11 s and 20 s (spin-polarised) on 16 vCPUs (AMD EPYC).", "r²SCAN single point with band energies, 2 runs (18 atoms, 200 k-points, spin-polarised): 16 s (bands at 4 k-points) and 34 s (bands at 61 k-points) on 16 vCPUs (AMD EPYC).", "Together these used 66 vCPU-minutes."]}}